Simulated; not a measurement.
{"formula": "BaCu2SiS4", "space_group": "I222", "property": "piezoelectric response", "method": {"name": "r²SCAN, from the Berry phases and stresses of strained cells, the Born charges and the vibrations at Γ, at 0 K", "program": "dft", "known_error": "In our tests of r²SCAN on three crystals like wurtzite, d₃₃ was 2 to 20% from the measured one, and a soft crystal's coefficients, or those whose electrons' and atoms' parts largely cancel, can be much further off."}, "notes": ["The coefficients are the independent ones of one domain, in Voigt's notation, with x along a and y in the plane of a and b. e is for a held strain, and d for a free crystal. Both change sign in the inverted crystal.", "The remaining notes are on the crystal's structure and ground state.", "r²SCAN puts Cu's and Ag's filled d levels too high, so such a compound's gap is typically 0.6 to 1.1 eV too narrow, and can close."], "caution": "Some of these results are doubtful; see the notes after them.", "structure": {"cell": {"a": 6.107, "b": 7.279, "c": 8.046}, "sites": [["Ba", "2a", 0, 0, 0], ["Cu", "4j", 0, 0.5, 0.1627], ["Si", "2c", 0, 0, 0.5], ["S", "8k", 0.2029, 0.1678, 0.6554]], "relaxed_in": "r²SCAN", "starting_structure": "a calculated one, made by putting other elements into a structure from the Materials Project or the Crystallography Open Database and relaxing it with the learned potential PET-OMat"}, "values": {"largest_longitudinal_e_C_per_m2": null, "largest_longitudinal_d_pC_per_N": null, "largest_shear_d_pC_per_N": null, "size_of_hydrostatic_d_pC_per_N": null, "largest_longitudinal_g_mV_m_per_N": null, "largest_thickness_coupling_k2_percent": null, "largest_shear_thickness_coupling_k2_percent": null, "largest_clamped_film_e31f_C_per_m2": null, "largest_harvesting_figure_GPa": null, "e_C_per_m2": null, "d_pC_per_N": null}, "ground_state": {"method": "r²SCAN", "program": "dft", "energy_above_hull_meV_per_atom": 39, "magnetic_order": "none"}, "notes_on_the_results": {"notes": ["No reliable coefficients were found. With the atoms free, the lowest eigenvalue of the elastic constants, which counts a shear's constant twice, is −205.0 GPa, and still −70.0 GPa with the vibrations and strains stiffened by their likely error, so in this method the structure is mechanically unstable. The lowest eigenvalue belongs to the strain ε₄, with x along a and y in the plane of a and b. What the strained cells gave in r²SCAN follows. Those numbers are for a cell that is held in this shape, and don't count as results. Elastic constants, with the atoms free and no field: C₁₁ = 104, C₁₂ = 30.7, C₁₃ = 24.2, C₂₂ = 42.4, C₂₃ = 19.5, C₃₃ = 57.7, C₄₄ = −103, C₅₅ = 20.6 and C₆₆ = 25.2 GPa. Piezoelectric stress coefficients, with x along a and y in the plane of a and b: e₁₄ = −4.80, e₂₅ = 0.14 and e₃₆ = −0.09 C/m².", "The lowest vibration at Γ, at 14 cm⁻¹, is too near zero to tell whether the crystal would distort."]}, "run_times": {"this_property": ["r²SCAN DFPT Γ-point phonons, permittivity and Born charges with their ground state (8 atoms, 5×5×5 k-mesh, further k-points of its own for the field's response): 83 s on 16 vCPUs (Intel Xeon).", "r²SCAN DFPT Γ-point phonons with their ground state (8 atoms, 8×8×8 k-mesh): 83 s on 16 vCPUs (Intel Xeon).", "r²SCAN single point with Berry-phase polarisation, 7 runs (8 atoms, 6×6×6 k-mesh): 13 to 37 s each on 4 vCPUs, summing to 2.2 min.", "Together these used 53 vCPU-minutes."]}}